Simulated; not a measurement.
{"material": "amorphous SiO₂/largely crystalline HfO₂ with an oxide layer of 50% Ge and 50% La, at 3.6×10¹⁴ cations/cm²", "family": "thinner and thicker dipole layers between amorphous silica and largely crystalline hafnia", "design": {"dopant": "La", "codopant": "Ge", "share": 50, "cations": 4}, "added_cations_1e14_per_cm2": {"Ge": 1.81, "La": 1.81}, "method": "Learned potentials made this structure. NEP89 quenched the two films, and PET-MAD relaxed them, and then, with every mass set to 25 u, melted the middle of the stack at 5000 K, held it at 3200 K for 4.5 ps, cooled it to 1400 K in 9 ps and then to 100 K, and relaxed it. r²SCAN at 500 eV (PAW, Γ point, dipole correction) then relaxed it for up to 12 steps, towards 0.12 eV/Å. Atoms tagged 0 stayed where the potentials put them, and those tagged 2 moved as one body. The undoped stacks' and crystalline oxides' values were calculated beforehand in the DFT code, with the same PAW files. A threshold shift is the vacuum step of a blank, which is the same stack with a layer of HfO₂, less this stack's. The blank's layer has as many cations as this one. What HSE06 adds to the blank is taken from a blank with eight. No cell was tested for whether bonds still join the silica to the hafnia.", "check_against_measurements": "At this dose the method failed its check. With La, Al and Y, mean shifts from the blank were 0.165 V off, where predicting no shift gives 0.166, though the three came out in the measured order. From the stack with no layer, which wasn't the check's zero, they were 0.05 V off. The measured values were interpolated or scaled from other doses, and the other elements and quantities are unchecked at this one. No measured shift was compared for Ge. Measured with La alone, in other stacks: −55 mV for each 10¹⁴/cm² (Suarez-Segovia et al., IEEE Electron Device Letters), and −0.35 V from a cap of unknown dose (Sato et al., VLSI Symposium 2008).", "limits": "There is no silicon channel, gate metal or fixed charge, and the layer was put at the interface by hand. The potentials have no explicit long-range electrostatics. PET-MAD's energies favour large dipoles more than r²SCAN's do, so it probably exaggerates differences between layers. The slab's free faces can set its gap. The melt's height is fixed by an assumed volume for each oxide, which the added thickness mostly repeats.", "note": "This is one small glass. Its step scatters from glass to glass by 0.6 to 1.2 V, depending on the layer, so only the mean of many is a prediction. A state's shares are as the DFT code divides it among the atoms, and another division would give other shares.", "zero_of_the_shifts": "The blank only adds HfO₂ to HfO₂, which should shift nothing, yet its vacuum step lies 0.21 ± 0.05 V from that of the stack with no layer, for an unknown cause. So the zero of these shifts is unsure by about that much, and those from the blank were mostly more negative than the measured ones.", "threshold_shift_of_all_cells_V": {"mean": -0.225, "standard_error": 0.069, "cells": 127, "mean_from_the_stack_with_no_layer": -0.007}, "r2SCAN": {"vacuum_step_hafnia_less_silica_eV": -0.742, "slab_gap_eV": 4.206, "highest_filled_state_shares": {"Si": 0.0, "O": 0.96, "Hf": 0.04, "Ge": 0.0, "La": 0.0}, "lowest_empty_state_shares": {"Si": 0.14, "O": 0.58, "Hf": 0.16, "Ge": 0.09, "La": 0.02}, "threshold_shift_V": -0.859, "largest_force_left_eV_per_angstrom": 0.107, "dopants": {"Ge": {"effective_coordination_number": 3.96, "oxygen_bond_angstrom": 1.751, "share_of_its_oxygens_on_Si": 0.29, "share_of_its_oxygens_on_Hf": 0.57}, "La": {"effective_coordination_number": 5.89, "oxygen_bond_angstrom": 2.442, "share_of_its_oxygens_on_Si": 0.27, "share_of_its_oxygens_on_Hf": 0.91}}, "Si_O_Si_bridges": 40, "oxygens_on_one_Si": 16, "O_O_bonds": 0}, "structure_from_the_learned_potentials": {"cell_angstrom": [10.5, 10.5, 28.0], "elements": "Si Si O O Si O O Si O Si Si Si O O O O Si Si O O O O Si O O O O O Si O Si O O O O O Si O Si O Si O O O O O O O O O Si O Si Si Si Si O Si O O O O O Si Si O O O O O O Si O O O O O O Hf O O O O O Hf O O Hf O Hf O O Hf O O O Hf Hf O Hf Hf O O Hf O O O O Hf Hf O Hf Hf Hf O O O O Hf O O O O O O O Hf O Hf Hf O O Hf O O O O Hf Hf Hf O Hf O O Ge O La O O O O La Ge O O", "tags": "10011110111001011101001010100101101010011100011111101000111000010011101011221221211222222111112112122221121222212121111222111111212221212121112211111111111", "positions_angstrom": [[5.977, 7.07, 16.01], [10.06, 7.42, 6.336], [2.42, 7.739, 7.475], [3.805, 8.171, 9.797], [9.132, 2.221, 13.056], [0.4, 3.427, 9.303], [6.617, 5.706, 10.125], [6.4, 3.985, 6.883], [4.963, 8.922, 12.124], [0.482, 9.671, 15.56], [6.576, 3.684, 13.433], [7.18, 6.887, 6.03], [9.618, 8.591, 7.388], [0.734, 0.356, 10.665], [2.889, 2.609, 8.399], [9.369, 0.585, 12.785], [10.449, 3.89, 10.742], [8.02, 5.379, 9.372], [6.654, 5.325, 5.94], [0.252, 6.865, 11.211], [2.307, 5.9, 5.679], [6.117, 7.909, 5.299], [5.306, 5.18, 10.933], [0.992, 3.598, 6.873], [4.324, 4.313, 9.977], [8.722, 7.001, 5.47], [0.561, 8.805, 9.317], [6.251, 1.048, 8.447], [8.091, 9.01, 7.753], [6.363, 6.151, 17.292], [3.432, 8.661, 8.325], [7.532, 2.431, 12.979], [1.666, 9.098, 16.482], [0.709, 1.144, 8.32], [5.775, 4.213, 12.147], [4.889, 4.062, 7.452], [10.001, 7.831, 10.2], [2.571, 5.163, 8.153], [4.986, 8.916, 5.924], [2.458, 8.161, 12.002], [1.243, 10.319, 9.129], [9.697, 3.042, 14.349], [0.806, 8.001, 5.432], [0.138, 6.085, 7.097], [6.625, 2.439, 6.302], [4.544, 0.907, 13.13], [8.598, 0.952, 10.226], [9.351, 9.031, 11.249], [9.012, 4.589, 10.397], [8.896, 6.866, 9.396], [3.903, 7.929, 11.39], [2.778, 10.134, 8.318], [9.691, 0.159, 11.181], [1.266, 2.675, 8.208], [3.678, 4.028, 8.519], [6.469, 0.862, 6.822], [4.493, 6.42, 11.577], [5.597, 10.367, 12.486], [5.57, 3.148, 14.614], [7.447, 4.266, 8.082], [7.717, 10.283, 6.766], [4.834, 8.659, 7.531], [3.55, 8.438, 5.238], [7.114, 0.399, 9.727], [1.484, 5.181, 6.927], [7.299, 7.582, 7.516], [9.316, 7.057, 13.878], [7.588, 9.421, 9.222], [9.015, 2.651, 16.865], [5.354, 0.035, 5.897], [6.718, 10.016, 13.719], [2.321, 7.546, 5.86], [2.65, 0.748, 18.981], [0.578, 5.333, 13.538], [3.671, 4.366, 22.711], [6.116, 7.86, 22.759], [9.402, 9.301, 15.971], [6.436, 6.108, 20.947], [7.553, 0.861, 21.227], [2.42, 4.496, 19.056], [3.715, 6.105, 20.75], [7.159, 10.339, 16.947], [8.576, 5.474, 16.561], [8.97, 9.608, 20.75], [7.553, 4.36, 21.233], [8.924, 7.861, 22.708], [3.67, 0.861, 22.702], [2.304, 7.858, 21.228], [6.111, 0.856, 22.752], [0.585, 2.62, 15.998], [1.818, 2.487, 13.817], [2.371, 7.122, 14.426], [8.521, 9.76, 18.378], [7.54, 4.734, 14.172], [8.918, 0.863, 22.703], [4.507, 0.815, 15.881], [0.966, 7.384, 13.041], [10.218, 6.108, 22.336], [7.116, 7.946, 15.243], [2.304, 4.36, 21.233], [4.969, 9.606, 22.33], [6.435, 2.611, 20.944], [1.19, 9.609, 20.949], [8.629, 6.119, 18.487], [4.992, 8.271, 16.546], [6.115, 4.356, 22.762], [9.972, 2.781, 11.811], [8.963, 2.614, 20.75], [4.967, 6.107, 22.338], [2.301, 0.86, 21.231], [3.714, 2.616, 20.752], [9.39, 5.199, 14.81], [7.556, 7.858, 21.232], [3.035, 2.676, 18.324], [1.185, 6.108, 20.941], [8.08, 1.032, 19.129], [10.292, 7.135, 17.965], [10.437, 10.117, 18.406], [9.503, 2.766, 18.761], [8.922, 4.366, 22.708], [3.717, 9.606, 20.746], [1.184, 2.609, 20.941], [0.858, 2.458, 18.015], [2.359, 7.671, 19.026], [10.2, 4.692, 18.805], [1.445, 4.269, 11.38], [1.758, 9.506, 18.42], [6.224, 0.396, 11.075], [10.217, 9.608, 22.338], [1.123, 5.717, 17.826], [0.866, 7.856, 22.758], [0.86, 0.86, 22.76], [4.966, 2.609, 22.337], [4.798, 3.621, 18.021], [0.865, 4.356, 22.758], [7.732, 4.248, 19.018], [3.674, 7.859, 22.701], [8.614, 8.85, 14.194], [10.215, 2.609, 22.335], [5.815, 9.901, 15.715], [3.271, 4.502, 13.937], [3.803, 2.149, 14.59], [6.44, 9.607, 20.939], [8.964, 6.111, 20.75], [3.382, 5.916, 15.048], [2.708, 2.704, 16.307], [6.792, 3.637, 16.847], [0.332, 9.093, 14.009], [0.61, 0.747, 15.489], [5.125, 6.15, 14.971], [0.557, 4.736, 16.109], [4.41, 6.045, 18.608], [1.722, 4.076, 13.103], [7.781, 7.94, 19.039], [2.991, 5.81, 16.756]]}, "structure_after_r2SCAN": {"cell_angstrom": [10.5, 10.5, 28.0], "elements": "Si Si O O Si O O Si O Si Si Si O O O O Si Si O O O O Si O O O O O Si O Si O O O O O Si O Si O Si O O O O O O O O O Si O Si Si Si Si O Si O O O O O Si Si O O O O O O Si O O O O O O Hf O O O O O Hf O O Hf O Hf O O Hf O O O Hf Hf O Hf Hf O O Hf O O O O Hf Hf O Hf Hf Hf O O O O Hf O O O O O O O Hf O Hf Hf O O Hf O O O O Hf Hf Hf O Hf O O Ge O La O O O O La Ge O O", "tags": "10011110111001011101001010100101101010011100011111101000111000010011101011221221211222222111112112122221121222212121111222111111212221212121112211111111111", "positions_angstrom": [[5.966, 6.975, 15.846], [10.06, 7.42, 6.336], [2.42, 7.739, 7.475], [3.827, 8.128, 9.764], [9.106, 2.16, 12.947], [0.306, 3.442, 9.212], [6.582, 5.722, 10.101], [6.4, 3.985, 6.883], [4.958, 8.864, 12.082], [0.444, 9.627, 15.431], [6.55, 3.598, 13.34], [7.18, 6.887, 6.03], [9.618, 8.591, 7.388], [0.748, 0.312, 10.648], [2.889, 2.609, 8.399], [9.346, 0.52, 12.727], [10.406, 3.855, 10.68], [7.993, 5.369, 9.373], [6.654, 5.325, 5.94], [0.308, 6.787, 11.08], [2.307, 5.9, 5.679], [6.117, 7.909, 5.299], [5.281, 5.179, 10.915], [0.992, 3.598, 6.873], [4.305, 4.302, 9.97], [8.722, 7.001, 5.47], [0.571, 8.791, 9.262], [6.251, 1.048, 8.447], [8.091, 9.01, 7.753], [6.371, 6.071, 17.126], [3.432, 8.661, 8.325], [7.508, 2.367, 12.84], [1.656, 9.055, 16.314], [0.709, 1.144, 8.32], [5.763, 4.172, 12.077], [4.889, 4.062, 7.452], [10.027, 7.783, 10.13], [2.571, 5.163, 8.153], [4.986, 8.916, 5.924], [2.414, 8.208, 11.905], [1.247, 10.309, 9.112], [9.67, 2.995, 14.214], [0.806, 8.001, 5.432], [0.138, 6.085, 7.097], [6.625, 2.439, 6.302], [4.477, 0.848, 12.994], [8.614, 0.885, 10.181], [9.378, 8.96, 11.2], [8.96, 4.574, 10.417], [8.891, 6.832, 9.351], [3.871, 7.903, 11.359], [2.778, 10.134, 8.318], [9.704, 0.095, 11.142], [1.266, 2.675, 8.208], [3.678, 4.028, 8.519], [6.469, 0.862, 6.822], [4.437, 6.386, 11.572], [5.569, 10.32, 12.419], [5.543, 3.027, 14.494], [7.447, 4.266, 8.082], [7.717, 10.283, 6.766], [4.834, 8.659, 7.531], [3.55, 8.438, 5.238], [7.115, 0.373, 9.706], [1.484, 5.181, 6.927], [7.299, 7.582, 7.516], [9.292, 6.997, 13.743], [7.558, 9.387, 9.212], [9.011, 2.576, 16.697], [5.354, 0.035, 5.897], [6.694, 9.988, 13.63], [2.321, 7.546, 5.86], [2.638, 0.69, 18.803], [0.574, 5.272, 13.391], [3.662, 4.312, 22.514], [6.107, 7.806, 22.562], [9.363, 9.255, 15.852], [6.427, 6.054, 20.75], [7.544, 0.806, 21.03], [2.421, 4.446, 18.871], [3.706, 6.051, 20.554], [7.079, 10.216, 16.815], [8.576, 5.404, 16.404], [8.96, 9.554, 20.553], [7.544, 4.305, 21.036], [8.914, 7.806, 22.511], [3.66, 0.807, 22.505], [2.295, 7.803, 21.032], [6.102, 0.802, 22.555], [0.566, 2.569, 15.86], [1.782, 2.416, 13.675], [2.419, 7.057, 14.232], [8.524, 9.699, 18.202], [7.508, 4.634, 14.099], [8.908, 0.808, 22.506], [4.432, 0.716, 15.756], [0.959, 7.334, 12.93], [10.208, 6.054, 22.139], [7.079, 7.875, 15.079], [2.295, 4.305, 21.036], [4.96, 9.552, 22.134], [6.426, 2.556, 20.748], [1.18, 9.555, 20.752], [8.633, 6.069, 18.316], [4.941, 8.134, 16.4], [6.106, 4.301, 22.566], [9.956, 2.689, 11.695], [8.954, 2.559, 20.554], [4.957, 6.053, 22.142], [2.292, 0.806, 21.034], [3.705, 2.562, 20.555], [9.375, 5.142, 14.666], [7.547, 7.804, 21.036], [3.024, 2.616, 18.162], [1.176, 6.054, 20.745], [8.074, 0.975, 18.931], [10.275, 7.095, 17.759], [10.44, 10.086, 18.218], [9.499, 2.716, 18.587], [8.912, 4.312, 22.512], [3.708, 9.552, 20.549], [1.175, 2.555, 20.744], [0.854, 2.412, 17.868], [2.33, 7.591, 18.823], [10.204, 4.651, 18.622], [1.43, 4.191, 11.256], [1.75, 9.454, 18.254], [6.21, 0.359, 11.027], [10.207, 9.553, 22.141], [1.119, 5.682, 17.666], [0.857, 7.802, 22.562], [0.851, 0.806, 22.563], [4.957, 2.554, 22.141], [4.781, 3.561, 17.827], [0.855, 4.302, 22.562], [7.738, 4.191, 18.838], [3.664, 7.805, 22.504], [8.583, 8.79, 14.071], [10.206, 2.555, 22.139], [5.738, 9.799, 15.591], [3.272, 4.413, 13.782], [3.755, 2.065, 14.468], [6.431, 9.553, 20.742], [8.954, 6.056, 20.553], [3.396, 5.832, 14.873], [2.678, 2.644, 16.155], [6.793, 3.576, 16.683], [0.298, 9.023, 13.896], [0.561, 0.698, 15.328], [5.138, 6.04, 14.802], [0.544, 4.682, 15.938], [4.399, 5.989, 18.415], [1.714, 4.008, 12.975], [7.772, 7.886, 18.854], [2.974, 5.722, 16.563]]}, "run_times": ["melt and quench of 2 cells with the learned potential PET-MAD, 64 runs (155 atoms): 2,180 to 5,433 s each on 4 vCPUs (AMD EPYC, Intel Xeon).", "r²SCAN relaxation, 128 runs (155 atoms): 104 to 811 s each on 16 vCPUs (AMD EPYC, Intel Xeon).", "HSE06 single point, 4 runs (155 atoms): 494 to 588 s each on 16 vCPUs (AMD EPYC)."]}